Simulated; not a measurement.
{"material": "a (100) superlattice of rutile TiO₂ and ZrO₂, with 2 and 1 planes of cations in turn, stress-free", "wanted": "its permittivity, soft modes and gap, as a capacitor's dielectric", "series": ["a (100) superlattice of rutile TiO₂ and another oxide, with 2 and 1 planes of cations in turn, stress-free: that oxide changes", "a (hkl) superlattice of rutile TiO₂ and ZrO₂, with 2 and 1 planes of cations in turn, stress-free: the layers' plane changes", "a (100) superlattice of rutile TiO₂ and ZrO₂, stress-free: the number of planes of each changes"], "method": "Plane-wave PAW DFT in VASP 6.6.1 (a patched build, r10), at 0 K and without spin, in a neutral periodic cell, Ti₈Zr₄O₂₄. It has a cutoff of 600 eV, mostly the GW potentials, a correction for Pulay stress, and 18 k-points, moved a quarter of a step off Γ. The learned potential PET-MAD searched for distortions from 34 shaken starts, and PBEsol relaxed its lowest 3 minima and went on from the lowest. Each functional relaxed the atoms and the lattice itself, and went on downhill wherever a vibration at Γ was unstable, alone or with a strain, whose stiffness was taken from the learned potential. So only distortions with this cell's period were tried. Force constants are by central differences: along all 105 directions in PBEsol, and along the soft and polar ones (19 in r²SCAN+rVV10 and 20 in the LDA) in the others, with PBEsol's between the rest. Optical permittivities and Born charges are by perturbation theory, which VASP doesn't have for meta-GGAs. So each permittivity that is labelled r²SCAN+rVV10 has that functional's structure and forces, but PBEsol's optical part and Born charges on that structure. For fields of 1 MV/cm, the atoms are relaxed at fixed strain under the field's forces on their zero-field Born charges, with the symmetry that the field leaves. Gaps are on a finer mesh through Γ. A hybrid's is for the r²SCAN+rVV10 structure, as PBEsol's gap there plus the hybrid's change from it on a coarse mesh. The dielectric-dependent hybrid is PBE0 with its share of exact exchange set to 1 over PBEsol's mean optical permittivity there.", "definitions": "Permittivities are relative and at fixed strain, for one domain with classical ions at 0 K, and have no part from moving walls, hopping defects or carriers. a, b and c are the conventional axes of the ideal rutile structure, as this cell deforms them. Where it shears them, values along a, b and c are along the three perpendicular directions that lie nearest to them. A mean is a third of the trace. A numerical range is for every force constant being 0.1 eV/Å² stiffer or softer, and a permittivity is given as over a value where a direction that carries a dipole is too flat to resolve. The permittivity between two fields is the change in electric displacement over the change in field, each applied to the relaxed cell. An axis's soft mode is the lowest transverse vibration that gives at least a tenth of the ions' permittivity along it, or else the one that gives most. Where several give about a tenth, a slight change in the forces can change which that is. A negative frequency is an imaginary one. A polar distortion is one that allows a polarisation which the ions on their ideal sites wouldn't, and may be only a dopant's off-centring. Shifts are from the nearest ideal sites, less the anions' mean shift. Their polarisation has no part from the electrons, and includes that of the atoms that move around a dopant or vacancy, which isn't ferroelectricity. Space groups hold within 0.012 Å, and coordinations are Hoppe's effective ones. A cell's framework is the bonds of the cations on Ti's sites, up to 1.3 times each one's mean length. The cell counts as its phase while it keeps most of the ideal framework's bonds, gains few others, and keeps roughly its shape, so it may be tilted, distorted, or rebuilt around a dopant.", "known_errors": ["Against measurements, where the first method is judged by marks that were set beforehand. In these checks alone, a cell with any polar distortion counts as having a 1/ε of 0, since none of the measured crystals is ferroelectric.", "1/ε of rutile, anatase, SnO₂ and GeO₂ at room temperature, in r²SCAN+rVV10, PBEsol and the LDA: 7 values are off by a mean 27%, 31% and 21%, or with signs −23%, −31% and −19% (mark 20%). That misses.", "1/ε of rutile, titanates and BaZrO₃ under 50 K, in r²SCAN+rVV10, PBEsol and the LDA: 6 values are off by a mean 32%, 49% and 31%, or with signs −27%, −49% and −2.7% (mark 20%). That misses.", "1/ε between undoped oxides or their axes, in r²SCAN+rVV10, PBEsol and the LDA: 20 changes are off by 23%, 24% and 26% of their mean size (mark 50%); the sign is right in 20, 20 and 20 of 20 (mark 80%). That passes. Scored again afterwards, with each polar cell's own permittivity: 20 changes are off by 24%, 26% and 26% of their mean size; the sign is right in 20, 19 and 20 of 20.", "SrTiO₃'s permittivity between ±1 MV/cm at room temperature, from a fit that is probably extrapolated, and which of two directions in rutile a field lowers more, in r²SCAN+rVV10, PBEsol and the LDA: 1 value is off by 39%, 54% and 17%, or with signs 39%, 54% and 17% (mark 30%); the sign is right in 1, 1 and 1 of 1 (mark 100%). That misses.", "Undoped oxides' soft modes at room temperature, in r²SCAN+rVV10, PBEsol and the LDA: 11 values are off by a mean 17%, 27% and 15%, or with signs −14%, −27% and −9% (mark 15%). That misses.", "Undoped oxides' lattice constants at room temperature, in r²SCAN+rVV10, PBEsol and the LDA: 12 values are off by a mean 0.2%, 0.3% and 1.2%, or with signs −0.2%, −0.3% and −1.2% (mark 0.5%). That passes.", "Undoped oxides' optical permittivity, which for the first method is PBEsol's on its structure, in r²SCAN+rVV10, PBEsol and the LDA: 7 values are off by a mean 15%, 16% and 15%, or with signs 15%, 16% and 15% (mark 10%). That misses.", "Undoped oxides' gaps, mostly optical ones, in HSE06, the dielectric-dependent hybrid, r²SCAN+rVV10, PBEsol and the LDA: 18 values are off by a mean 8%, 6%, 29%, 42% and 40%, or with signs −2.6%, 3.0%, −29%, −42% and −40% (mark 10%); 11 changes are off by 38%, 20%, 38%, 48% and 43% of their mean size (mark 50%); the sign is right in 10, 11, 10, 9 and 10 of 11 (mark 80%). That passes.", "No superlattice has a check against measurements.", "Undoped rutile TiO₂ is much too soft here. Its permittivity in r²SCAN+rVV10 is about 270 along a and 440 along c, against a measured 90 and 167 at room temperature, and 115 and 251 at 4 K (Samara and Peercy). So it probably turns polar too readily with strain or dopants. In PBEsol even the stress-free crystal distorts, by its vibration at (½, ½, ¼), which the real one doesn't.", "A ferroelectric cell's permittivity is that of one frozen domain. So a dopant or strain that makes it more polar can lower it here, and yet raise it at room temperature, by bringing the Curie point nearer. No such permittivity has a check against measurements.", "A finer k-mesh moved a soft mode's force constant by up to 0.1 eV/Å² in rutile, anatase and SrTiO₃, which is about 3% of a permittivity of 100, and 30% of one of 1,000. Equivalent axes can differ by as much. Four cases were repeated whole on finer meshes, which moved their gaps by under 1%.", "In the first 63 repeats in Quantum ESPRESSO, with other potentials, PBEsol's 1/ε differed by a median 3%. Soft crystals differed more: KTaO₃'s permittivity was about 330 here and 2,500 there, and BaO's 109 and 75.", "The learned potential slightly favours polar forms. Of the first 135 cells that were searched again from another seed, two ended lower, by 1 and 4 meV per formula unit. "], "doubts": ["Some of these results are doubtful; see the notes after them."], "static_permittivity_normal_to_the_layers": {"r²SCAN+rVV10": 59.0, "PBEsol": 58.6, "LDA": 58.8}, "static_permittivity_along_a_b_c": {"r²SCAN+rVV10": [59.0, 65.9, 60.5], "PBEsol": [58.6, 65.0, 50.2], "LDA": [58.8, 66.0, 74.6]}, "mean_static_permittivity": {"r²SCAN+rVV10": 61.8, "PBEsol": 58.0, "LDA": 66.4}, "optical_permittivity_along_a_b_c": {"PBEsol on the r²SCAN+rVV10 structure": [6.32, 6.38, 6.87], "PBEsol": [6.23, 6.3, 6.7], "LDA": [6.38, 6.45, 7.01]}, "normal to the layers": {"static_permittivity's_numerical_range": {"r²SCAN+rVV10": [57.9, 60.2], "PBEsol": [57.4, 59.9], "LDA": [57.6, 59.9]}, "permittivity_between_fields_of_±1_MV_per_cm": {"r²SCAN+rVV10": 58.6, "PBEsol": 58.6, "LDA": 58.5}, "polarisation_gained_in_each_field_uC_per_cm2": {"r²SCAN+rVV10": [5.1, 5.1], "PBEsol": [5.1, 5.1], "LDA": [5.09, 5.09]}, "energy_stored_in_each_field_J_per_cm3": {"r²SCAN+rVV10": [2.53, 2.53], "PBEsol": [2.55, 2.55], "LDA": [2.54, 2.54]}}, "soft_mode_along_a_b_c_per_cm": {"r²SCAN+rVV10": [169, 166, 123], "PBEsol": [168, 160, 246], "LDA": [179, 139, 116]}, "its_share_of_the_ions'_permittivity": {"r²SCAN+rVV10": [0.11, 0.23, 0.11], "PBEsol": [0.36, 0.27, 0.61], "LDA": [0.55, 0.15, 0.27]}, "the_cell's_lowest_and_highest_optical_vibration_per_cm": {"PBEsol": [55, 814]}, "gap_eV": {"r²SCAN+rVV10": 2.58, "PBEsol": 2.22, "LDA": 2.16, "HSE06": 3.76, "dielectric-dependent hybrid": 3.59}, "dielectric-dependent_hybrid's_share_of_exact_exchange": 0.153, "space_group": {"r²SCAN+rVV10": "Pnn2, with a polar distortion", "PBEsol": "Pnn2, with a polar distortion", "LDA": "Pnn2, with a polar distortion"}, "a_b_c_A": {"r²SCAN+rVV10": [4.671, 4.666, 3.089], "PBEsol": [4.674, 4.671, 3.085], "LDA": [4.636, 4.631, 3.053]}, "angles_deg": {"r²SCAN+rVV10": [90.0, 90.0, 90.0], "PBEsol": [90.0, 90.0, 90.0], "LDA": [90.0, 90.0, 90.0]}, "volume_per_formula_unit_A3": {"r²SCAN+rVV10": 33.67, "PBEsol": 33.67, "LDA": 32.78}, "mean_polar_shift_of_Ti_along_a_b_c_A": {"r²SCAN+rVV10": [0.0, 0.0, 0.165], "PBEsol": [0.0, 0.0, 0.189], "LDA": [0.0, 0.0, 0.144]}, "polarisation_of_the_ions'_shifts_by_formal_charges_uC_per_cm2": {"r²SCAN+rVV10": 21.4, "PBEsol": 24.7, "LDA": 19.0}, "what_explains_them_in_r²SCAN+rVV10": {"by_element": {"Ti": {"mean_bond_A": 1.947, "shortest_bond_A": 1.861, "coordination": 5.4, "largest_shift_A": 0.18, "mean_PBEsol_born_charge_along_a_b_c_e": [5.69, 5.99, 6.56]}, "Zr": {"mean_bond_A": 2.079, "shortest_bond_A": 2.059, "coordination": 6.0, "largest_shift_A": 0.01, "mean_PBEsol_born_charge_along_a_b_c_e": [6.45, 5.95, 6.45]}, "O": {"largest_shift_A": 0.1, "mean_PBEsol_born_charge_along_a_b_c_e": [-2.97, -2.99, -3.26]}}, "framework's_bonds": {"ideal": 72, "lost": 0, "new": 0}, "valence_edge": {"over_the_mean_potential_at_the_oxygen_cores_eV": 122.58, "elements'_shares": {"O": 0.99}}, "conduction_edge": {"over_the_mean_potential_at_the_oxygen_cores_eV": 125.15, "elements'_shares": {"Ti": 0.9, "O": 0.05, "Zr": 0.05}}}, "changes": {"from": "rutile TiO₂, stress-free", "1000 over the mean static permittivity": {"r²SCAN+rVV10": 13.1, "PBEsol": 15.2, "LDA": 11.0, "methods_agree_on_the_sign": "yes"}, "the gap, in eV": {"r²SCAN+rVV10": 0.37, "PBEsol": 0.35, "LDA": 0.32, "HSE06": 0.36, "dielectric-dependent hybrid": 0.59, "methods_agree_on_the_sign": "yes"}}, "r²SCAN+rVV10_structure": {"cell_A": [[0.0, 4.666, 0.0], [0.0, 0.0, 6.178], [14.014, 0.0, 0.0]], "fractional_positions": {"Ti": "0.9949 0.0206 0.0041; 0.4949 0.2706 0.1626; 0.9949 0.5206 0.0041; 0.4949 0.7706 0.1626; 0.5051 0.2706 0.5041; 0.5051 0.7706 0.5041; 0.0051 0.0206 0.6626; 0.0051 0.5206 0.6626", "Zr": "0.0000 0.9952 0.3333; 0.0000 0.4952 0.3333; 0.5000 0.2452 0.8333; 0.5000 0.7452 0.8333", "O": "0.2939 0.9930 0.0994; 0.6804 0.9946 0.2263; 0.7939 0.2430 0.0672; 0.2047 0.2442 0.2634; 0.2939 0.4930 0.0994; 0.6804 0.4946 0.2263; 0.7939 0.7430 0.0672; 0.2047 0.7442 0.2634; 0.3196 0.9946 0.4403; 0.7061 0.9930 0.5672; 0.7953 0.2442 0.4033; 0.2061 0.2430 0.5994; 0.3196 0.4946 0.4403; 0.7061 0.4930 0.5672; 0.7953 0.7442 0.4033; 0.2061 0.7430 0.5994; 0.2953 0.9942 0.7634; 0.7047 0.9942 0.9033; 0.8196 0.2446 0.7263; 0.1804 0.2446 0.9403; 0.2953 0.4942 0.7634; 0.7047 0.4942 0.9033; 0.8196 0.7446 0.7263; 0.1804 0.7446 0.9403"}}, "notes_on_the_results": {"doubts": ["In r²SCAN+rVV10, PBEsol and the LDA the cell is polar, so its permittivity may be a frozen ferroelectric's, and far from that at room temperature."]}, "run_times": ["a search with the learned potential PET-MAD (36 atoms): 238 s on 16 vCPUs (AMD EPYC).", "PBEsol relaxation in VASP, 4 runs (36 atoms): 582 to 1,971 s each on 32 vCPUs (AMD EPYC).", "PBEsol forces on displaced atoms in VASP, 4 runs (36 atoms): 955 to 2,422 s each on 32 vCPUs (AMD EPYC, Intel Xeon).", "r²SCAN+rVV10 relaxation in VASP (36 atoms): 2,008 s on 32 vCPUs (Intel Xeon).", "PBEsol permittivity and Born charges by perturbation theory in VASP, 2 runs (36 atoms): 2,019 to 2,987 s each on 32 vCPUs (AMD EPYC, Intel Xeon).", "r²SCAN+rVV10 forces on displaced atoms in VASP, 5 runs (36 atoms): 670 to 1,638 s each on 32 vCPUs (AMD EPYC, Intel Xeon).", "r²SCAN+rVV10 relaxation under constant forces in VASP (36 atoms): 1,324 s on 32 vCPUs (AMD EPYC).", "r²SCAN+rVV10 levels on a fine mesh in VASP (36 atoms): 387 s on 32 vCPUs (AMD EPYC).", "PBEsol relaxation under constant forces in VASP (36 atoms): 578 s on 32 vCPUs (AMD EPYC).", "PBEsol levels on a fine mesh in VASP, 2 runs (36 atoms): 313 to 317 s each on 32 vCPUs (AMD EPYC, Intel Xeon).", "LDA relaxation in VASP (36 atoms): 716 s on 32 vCPUs (AMD EPYC).", "LDA forces on displaced atoms in VASP, 3 runs (36 atoms): 444 to 1,122 s each on 32 vCPUs (AMD EPYC, Intel Xeon).", "LDA permittivity and Born charges by perturbation theory in VASP (36 atoms): 1,947 s on 32 vCPUs (AMD EPYC).", "LDA relaxation under constant forces in VASP (36 atoms): 518 s on 32 vCPUs (Intel Xeon).", "LDA levels on a fine mesh in VASP (36 atoms): 288 s on 32 vCPUs (AMD EPYC).", "HSE06 single point in VASP (36 atoms): 1,096 s on 32 vCPUs (AMD EPYC).", "dielectric-dependent hybrid single point in VASP (36 atoms): 1,167 s on 32 vCPUs (AMD EPYC)."]}